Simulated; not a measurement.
{"material": "amorphous SiO₂/largely crystalline HfO₂ with an oxide layer of 75% Pb and 25% Sc", "family": "dipole layers between amorphous silica and largely crystalline hafnia", "design": {"dopant": "Sc", "codopant": "Pb", "share": 75}, "added_cations_1e14_per_cm2": {"Pb": 5.44, "Sc": 1.81}, "method": "Learned potentials made this structure. NEP89 quenched the two films, and PET-MAD relaxed them, and then, with every mass set to 25 u, melted the middle of the stack at 5000 K, held it at 3200 K for 4.5 ps, cooled it to 1400 K in 9 ps and then to 100 K, and relaxed it. r²SCAN at 500 eV (PAW, Γ point, dipole correction) then relaxed it for up to 12 steps, towards 0.12 eV/Å. Atoms tagged 0 stayed where the potentials put them, and those tagged 2 moved as one body. The undoped stacks' and crystalline oxides' values were calculated beforehand in the DFT code, with the same PAW files. A threshold shift is the vacuum step of a blank, which is the same stack with a layer of HfO₂, less this stack's.", "check_against_measurements": "This method missed its check: for six elements, differences between mean shifts were 0.32 V off, where 0.25 was allowed and predicting no change gives 0.44. That supports a large change's direction, and not its size. The other quantities are unchecked. No measured shift was compared for Pb. Measured with Sc alone, in other stacks: −0.05 V for a whole film of its oxide, with fixed charge taken out (Adachi et al., ECS Transactions 11(4), 157, 2007).", "limits": "There is no silicon channel, gate metal or fixed charge, and the layer was put at the interface by hand. The potentials have no explicit long-range electrostatics. PET-MAD's energies favour large dipoles more than r²SCAN's do, so it probably exaggerates differences between layers. The slab's free faces can set its gap. The melt's height is fixed by an assumed volume for each oxide, which the added thickness mostly repeats.", "note": "This is one small glass. Its step scatters from glass to glass by 0.6 to 1.2 V, depending on the layer, so only the mean of many is a prediction. A state's shares are as the DFT code divides it among the atoms, and another division would give other shares.", "zero_of_the_shifts": "The blank only adds HfO₂ to HfO₂, which should shift nothing, yet its vacuum step lies 0.26 ± 0.05 V from that of the stack with no layer, for an unknown cause. So the zero of these shifts is unsure by about that much, and those from the blank were mostly more negative than the measured ones.", "threshold_shift_of_all_cells_V": {"mean": -0.781, "standard_error": 0.069, "cells": 127, "mean_from_the_stack_with_no_layer": -0.507}, "r2SCAN": {"vacuum_step_hafnia_less_silica_eV": -0.611, "slab_gap_eV": 3.704, "highest_filled_state_shares": {"O": 0.77, "Si": 0.0, "Hf": 0.04, "Pb": 0.18, "Sc": 0.0}, "lowest_empty_state_shares": {"O": 0.4, "Si": 0.02, "Hf": 0.05, "Pb": 0.45, "Sc": 0.07}, "threshold_shift_V": -1.007, "largest_force_left_eV_per_angstrom": 0.084, "dopants": {"Pb": {"effective_coordination_number": 3.71, "oxygen_bond_angstrom": 2.351, "share_of_its_oxygens_on_Si": 0.53, "share_of_its_oxygens_on_Hf": 0.65}, "Sc": {"effective_coordination_number": 5.01, "oxygen_bond_angstrom": 2.059, "share_of_its_oxygens_on_Si": 0.44, "share_of_its_oxygens_on_Hf": 0.78}}, "Si_O_Si_bridges": 42, "oxygens_on_one_Si": 12, "O_O_bonds": 0}, "structure_from_the_learned_potentials": {"cell_angstrom": [10.5, 10.5, 30.0], "elements": "O O O O O O Si Si O Si Si O Si Si O O O Si O O O O O Si O Si O O O O O O Si O O Si Si Si O Si O O O O Si O O O Si O O Si Si Si O Si O O O Si O Si O O O Si O O O Si O O O Hf O Hf O O Hf O O O O O Hf Hf O O O O O O Hf O Hf O O O O Hf O O O O O O Hf Hf Hf Hf O O Hf O O O Hf Hf O O O Hf O O O Hf Hf Hf O Hf O O O Hf Hf O O Hf O O O O O Hf O O Pb Pb O Pb Pb O Pb Pb O O O O O Sc Sc", "tags": "01001011010111000000111110000110010111011001010100001110001000111111111121122112221212221211211211112221111212112222212221212222212112111211211111111111111111111", "positions_angstrom": [[6.141, 8.973, 7.672], [1.568, 8.021, 15.282], [9.391, 1.949, 9.432], [10.166, 5.298, 6.626], [0.999, 7.865, 10.33], [6.963, 2.756, 8.784], [8.356, 3.191, 9.522], [1.214, 0.118, 13.486], [1.742, 6.793, 5.854], [4.624, 8.633, 10.751], [8.683, 5.002, 7.232], [8.853, 0.437, 11.511], [8.491, 5.96, 14.136], [8.081, 3.147, 14.51], [5.403, 3.307, 6.826], [3.148, 7.397, 8.03], [1.824, 9.548, 8.355], [3.17, 6.574, 6.626], [3.683, 3.306, 8.804], [4.172, 9.455, 9.421], [5.494, 7.328, 10.328], [8.873, 4.544, 14.865], [9.704, 7.015, 14.357], [3.226, 3.664, 10.338], [3.363, 7.903, 11.503], [0.199, 6.823, 6.376], [8.494, 9.266, 6.948], [4.538, 7.1, 5.897], [6.724, 8.22, 5.376], [1.714, 3.559, 10.983], [1.2, 5.607, 15.364], [7.877, 6.436, 7.01], [0.592, 8.653, 8.942], [1.465, 1.446, 12.584], [10.077, 9.801, 9.425], [9.033, 0.419, 9.909], [1.771, 7.994, 11.757], [4.728, 8.363, 16.451], [7.638, 0.006, 9.186], [7.34, 4.413, 12.08], [7.134, 6.633, 14.704], [3.407, 5.007, 6.877], [8.854, 4.558, 8.805], [1.356, 6.854, 12.857], [5.357, 8.448, 6.315], [8.315, 5.623, 12.551], [4.016, 9.436, 6.657], [2.608, 3.554, 13.702], [8.147, 7.855, 6.166], [7.968, 3.675, 6.546], [6.979, 1.038, 6.839], [7.304, 10.127, 7.659], [2.344, 2.776, 12.335], [5.146, 5.774, 10.243], [6.88, 3.626, 13.455], [4.506, 4.257, 7.793], [0.11, 7.644, 7.778], [5.345, 5.358, 8.706], [5.24, 8.846, 14.939], [3.329, 9.028, 8.105], [9.567, 7.525, 5.398], [6.842, 2.643, 7.174], [8.1, 3.421, 11.089], [10.118, 10.388, 13.778], [5.457, 9.494, 11.781], [8.83, 0.623, 13.117], [3.668, 5.217, 10.611], [1.988, 0.237, 14.884], [6.069, 5.027, 11.338], [0.841, 6.879, 14.411], [1.588, 9.421, 12.47], [3.801, 2.595, 11.485], [10.371, 3.624, 24.622], [3.56, 9.19, 19.464], [3.225, 7.938, 21.068], [10.37, 10.314, 23.096], [5.12, 9.196, 22.809], [6.902, 2.648, 20.344], [4.938, 6.536, 20.503], [5.119, 6.474, 22.61], [5.12, 3.944, 22.8], [6.868, 3.625, 24.619], [8.639, 0.142, 19.042], [8.62, 9.199, 22.804], [5.144, 1.562, 20.463], [6.87, 5.063, 23.09], [10.372, 6.43, 24.561], [10.368, 1.181, 24.573], [9.087, 2.609, 18.615], [1.619, 9.194, 22.805], [10.438, 5.306, 21.001], [3.253, 5.241, 20.91], [1.619, 7.722, 24.193], [3.393, 0.103, 20.977], [3.332, 3.986, 19.046], [8.621, 3.949, 22.807], [5.485, 8.33, 19.898], [0.817, 7.994, 17.771], [3.593, 9.341, 17.134], [2.176, 6.46, 17.122], [5.128, 1.223, 22.612], [8.62, 6.476, 22.607], [3.367, 8.87, 24.624], [6.075, 8.284, 17.334], [3.127, 7.218, 18.817], [0.059, 7.817, 20.462], [8.609, 1.52, 20.524], [1.62, 2.475, 24.198], [8.766, 6.572, 20.436], [5.119, 7.723, 24.196], [1.561, 2.718, 18.898], [6.868, 0.094, 20.892], [10.372, 5.061, 23.09], [3.37, 6.427, 24.565], [1.624, 6.471, 22.607], [10.368, 8.871, 24.62], [3.37, 10.308, 23.095], [10.285, 9.299, 19.081], [6.869, 6.431, 24.564], [6.87, 8.872, 24.622], [8.621, 1.229, 22.612], [1.646, 1.345, 20.467], [1.622, 3.942, 22.803], [5.012, 0.148, 18.955], [3.371, 3.622, 24.62], [3.371, 5.06, 23.09], [8.619, 7.726, 24.192], [5.121, 2.477, 24.194], [3.372, 1.18, 24.565], [6.848, 9.507, 18.96], [1.616, 1.222, 22.615], [3.388, 2.585, 20.655], [4.978, 5.23, 19.014], [6.87, 10.314, 23.097], [10.444, 3.954, 19.391], [10.402, 0.048, 20.869], [1.737, 10.232, 19.018], [8.62, 2.476, 24.199], [6.986, 0.199, 17.189], [10.205, 10.361, 17.055], [6.874, 1.182, 24.572], [7.671, 2.432, 15.866], [10.373, 2.592, 20.871], [1.732, 6.676, 20.497], [4.022, 6.911, 16.163], [8.93, 5.288, 18.952], [5.276, 0.32, 13.403], [6.888, 4.154, 18.392], [4.82, 2.646, 18.559], [4.93, 6.644, 14.011], [4.972, 1.209, 16.87], [1.421, 5.369, 18.85], [7.758, 8.839, 15.576], [1.533, 3.368, 15.595], [9.016, 2.184, 13.583], [2.942, 4.48, 17.051], [6.884, 5.826, 20.888], [8.369, 8.151, 19.204], [7.496, 10.485, 13.774], [8.73, 1.215, 17.218], [1.494, 9.61, 16.522]]}, "structure_after_r2SCAN": {"cell_angstrom": [10.5, 10.5, 30.0], "elements": "O O O O O O Si Si O Si Si O Si Si O O O Si O O O O O Si O Si O O O O O O Si O O Si Si Si O Si O O O O Si O O O Si O O Si Si Si O Si O O O Si O Si O O O Si O O O Si O O O Hf O Hf O O Hf O O O O O Hf Hf O O O O O O Hf O Hf O O O O Hf O O O O O O Hf Hf Hf Hf O O Hf O O O Hf Hf O O O Hf O O O Hf Hf Hf O Hf O O O Hf Hf O O Hf O O O O O Hf O O Pb Pb O Pb Pb O Pb Pb O O O O O Sc Sc", "tags": "01001011010111000000111110000110010111011001010100001110001000111111111121122112221212221211211211112221111212112222212221212222212112111211211111111111111111111", "positions_angstrom": [[6.141, 8.973, 7.672], [1.441, 8.214, 15.153], [9.391, 1.949, 9.432], [10.166, 5.298, 6.626], [1.023, 7.856, 10.3], [6.963, 2.756, 8.784], [8.356, 3.192, 9.522], [1.127, 0.223, 13.383], [1.742, 6.793, 5.854], [4.635, 8.669, 10.761], [8.683, 5.002, 7.232], [8.811, 0.483, 11.502], [8.392, 6.115, 13.989], [8.032, 3.291, 14.433], [5.403, 3.307, 6.826], [3.148, 7.397, 8.03], [1.824, 9.548, 8.355], [3.17, 6.574, 6.626], [3.683, 3.306, 8.804], [4.172, 9.455, 9.421], [5.454, 7.328, 10.351], [8.817, 4.706, 14.714], [9.599, 7.184, 14.166], [3.125, 3.725, 10.287], [3.356, 8.008, 11.548], [0.199, 6.823, 6.376], [8.494, 9.266, 6.948], [4.538, 7.1, 5.897], [6.724, 8.22, 5.376], [1.576, 3.63, 10.82], [1.029, 5.798, 15.326], [7.877, 6.436, 7.01], [0.592, 8.653, 8.942], [1.28, 1.534, 12.437], [10.077, 9.801, 9.425], [9.032, 0.421, 9.911], [1.752, 8.067, 11.734], [4.64, 8.575, 16.3], [7.638, 0.006, 9.186], [7.25, 4.468, 12.011], [7.049, 6.785, 14.585], [3.407, 5.007, 6.877], [8.854, 4.558, 8.805], [1.33, 6.928, 12.815], [5.357, 8.448, 6.315], [8.167, 5.743, 12.416], [4.016, 9.436, 6.657], [2.28, 3.746, 13.558], [8.147, 7.855, 6.166], [7.968, 3.675, 6.546], [6.979, 1.038, 6.839], [7.304, 10.127, 7.659], [2.121, 2.891, 12.229], [5.061, 5.792, 10.221], [6.814, 3.701, 13.392], [4.506, 4.257, 7.793], [0.11, 7.644, 7.778], [5.345, 5.358, 8.706], [5.158, 9.028, 14.786], [3.329, 9.028, 8.105], [9.567, 7.525, 5.398], [6.842, 2.643, 7.174], [8.06, 3.46, 11.072], [10.048, 10.472, 13.755], [5.508, 9.525, 11.756], [8.774, 0.732, 13.099], [3.547, 5.295, 10.516], [1.956, 0.404, 14.737], [5.921, 4.963, 11.295], [0.726, 7.039, 14.326], [1.492, 9.516, 12.372], [3.635, 2.702, 11.491], [10.292, 3.891, 24.448], [3.483, 9.439, 19.304], [3.131, 8.205, 20.902], [10.29, 10.581, 22.923], [5.04, 9.463, 22.635], [6.82, 2.9, 20.178], [4.857, 6.782, 20.325], [5.04, 6.741, 22.436], [5.041, 4.211, 22.626], [6.788, 3.892, 24.446], [8.56, 0.391, 18.902], [8.54, 9.466, 22.63], [5.063, 1.806, 20.293], [6.79, 5.33, 22.916], [10.293, 6.697, 24.388], [10.288, 1.448, 24.4], [9.011, 2.854, 18.466], [1.539, 9.461, 22.631], [10.357, 5.558, 20.827], [3.17, 5.497, 20.738], [1.539, 7.989, 24.02], [3.325, 0.365, 20.801], [3.267, 4.224, 18.888], [8.541, 4.216, 22.634], [5.404, 8.58, 19.746], [0.768, 8.229, 17.653], [3.517, 9.56, 16.976], [2.102, 6.686, 16.991], [5.048, 1.49, 22.439], [8.54, 6.743, 22.433], [3.287, 9.137, 24.45], [5.98, 8.494, 17.192], [3.075, 7.448, 18.665], [-0.028, 8.066, 20.311], [8.533, 1.787, 20.364], [1.54, 2.742, 24.024], [8.687, 6.816, 20.258], [5.04, 7.99, 24.023], [1.48, 2.956, 18.73], [6.782, 0.35, 20.721], [10.292, 5.328, 22.917], [3.291, 6.694, 24.392], [1.545, 6.738, 22.434], [10.288, 9.138, 24.447], [3.29, 10.575, 22.922], [10.204, 9.545, 18.95], [6.79, 6.698, 24.391], [6.791, 9.139, 24.448], [8.541, 1.496, 22.439], [1.572, 1.599, 20.298], [1.542, 4.209, 22.63], [4.939, 0.392, 18.776], [3.292, 3.888, 24.447], [3.291, 5.327, 22.917], [8.539, 7.993, 24.018], [5.042, 2.744, 24.021], [3.293, 1.446, 24.391], [6.768, 9.748, 18.819], [1.536, 1.489, 22.442], [3.313, 2.846, 20.493], [4.899, 5.463, 18.842], [6.79, 10.581, 22.924], [10.368, 4.206, 19.228], [10.332, 0.307, 20.701], [1.664, 10.482, 18.849], [8.541, 2.743, 24.025], [6.93, 0.383, 17.029], [10.136, 10.572, 16.927], [6.795, 1.449, 24.399], [7.588, 2.647, 15.807], [10.3, 2.854, 20.716], [1.651, 6.934, 20.335], [3.933, 7.128, 16.004], [8.867, 5.543, 18.769], [5.198, 0.444, 13.303], [6.824, 4.4, 18.222], [4.744, 2.874, 18.387], [4.858, 6.826, 13.873], [4.946, 1.453, 16.691], [1.352, 5.608, 18.688], [7.707, 8.978, 15.5], [1.392, 3.56, 15.535], [8.983, 2.295, 13.557], [2.864, 4.694, 16.885], [6.806, 6.074, 20.698], [8.296, 8.396, 19.028], [7.419, 10.648, 13.751], [8.676, 1.421, 17.096], [1.42, 9.827, 16.407]]}, "run_times": ["melt and quench of 2 cells with the learned potential PET-MAD, 64 runs (161 atoms): 2,574 to 8,389 s each on 4 vCPUs (AMD EPYC, Intel Xeon).", "r²SCAN relaxation, 128 runs (161 atoms): 114 to 1,259 s each on 16 vCPUs (AMD EPYC, Intel Xeon).", "HSE06 single point, 4 runs (161 atoms): 429 to 962 s each on 16 vCPUs (AMD EPYC, Intel Xeon)."]}